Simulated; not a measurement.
{"molecule": "TiCl3(OCH2CF3)", "what": "How trichloro(2,2,2-trifluoroethoxo)titanium ionises, takes up an electron and breaks into ions, in the gas", "formula": "C2H2Cl3F3OTi", "ligands": {"OCH2CF3": "2,2,2-trifluoroethoxo"}, "about": "Each species is calculated as one molecule in vacuum, in its lowest form found. Molecules are chosen to fill series, and some have never been made.", "series": ["The ions of MCl3(OCH2CF3), in the gas", "The ions of TiCl3X, in the gas", "Ions by the loss of Cl from MCl3(OCH2CF3), in the gas", "Ions by the loss of Cl from TiCl3X, in the gas", "Ions by the loss of OCH2CF3 from MCl3(OCH2CF3), in the gas", "Ions by the loss of X from TiCl3X, in the gas"], "method": {"program": "PySCF 2.15.1, with density fitting. Our own code converges most of its orbitals, by direct minimisation, moves the atoms, and does some of its sums in a faster order.", "structures": "Relaxed in ωB97X-D3(BJ) and def2-TZVP (def2-SVP on C and H past 12 atoms), with core potentials beyond Kr, and with diffuse s and p functions for an anion. Differences of its forces gave the harmonic vibrations. Hirshfeld's charges and spins rest on spherical, spin-restricted Hartree–Fock atoms in their ground configurations, with fractional fillings.", "search": "A neutral's shapes, conformers and spins were searched with the learned potential OrbMol-v2, and then with DFT. Each ion was relaxed in its likely spins, first in def2-SVP, from the neutral's structure, from forms that the potential proposed and, with up to 8 atoms, from stretched and bent ones. It's the lowest form that any start reached, even if its bonds changed. Other isomers weren't searched for, and may lie lower. For TiCl3(OCH2CF3)⁺, a low form with other bonds that the search had passed over was then tried in ωB97M-V. Whatever its spin, such a further form is given only if, with the shared terms, it's over 0.05 eV below the first in ωB97M-V, and below it in another functional too.", "energies": "Differences of single points on those structures, with all electrons and scalar relativity (X2C), in x2c-TZVPPall with diffuse s, p and d functions (on H, x2c-TZVPall with a diffuse s). Each electronic state is the lowest found in ωB97X-D3(BJ), and the other methods start from it. Open shells are unrestricted, and so is a singlet where that was found to lower it. The main method is ωB97M-V, whose VV10 term is added after convergence, and B2GP-PLYP is a double hybrid. Each species has the spin that is lowest in ωB97M-V, unless all three other functionals put another lower. PBE0, and r²SCAN more so, tend to spread a hole or an extra electron too widely, which makes such ions too stable. An anion counts only if it holds its electron, in ωB97M-V and at its own structure, since the energy of one that doesn't depends on the basis.", "shared_terms": "Every method's value includes the same spin–orbit shift, from two-component X2C with Boettger's screening, in a split-valence basis, with 30% exact and 70% non-collinear Slater exchange, whose spin part is scaled where a transition metal's spin would otherwise change. In tests that scaling itself lowered a state by up to 0.14 eV (2% of an ionisation energy), and which states had it isn't recorded. The shift can also miss much of a degenerate level's lowering, which matters most in small radicals of heavy metals. Adiabatic values and thresholds are for 0 K, with the same unscaled zero-point energies. Vertical ones have none. An affinity is positive where the anion lies below the neutral.", "neutrals_whose_search_was_refined_in_PBE0-D3(BJ)_in_dft": ["TiCl3(OCH2CF3)", "TiCl3", "OCH2CF3"]}, "checks_against_measurements": ["On 24 measured vertical ionisation energies of transition metals' compounds (d⁰ and d¹⁰ halides and oxides, metallocenes and two carbonyls), ωB97M-V is off by a mean of 0.22 eV (2.3%), which passes the limit of 5% that was set beforehand, as do its trends. It had no case like this one, so this counts as unchecked.", "On 23 measured adiabatic ionisation energies of transition metals' compounds (small oxides, carbonyls, Cp compounds and three monofluorides), ωB97M-V is off by a mean of 0.22 eV (2.9%), which passes the limit of 5% that was set beforehand, as do its trends. It had no case like this one, so this counts as unchecked.", "On 36 measured adiabatic electron affinities of transition metals' compounds (mostly oxides and carbonyls, with only two halides), ωB97M-V is off by a mean of 0.20 eV (9.8%), which passes the limit of 12% that was set beforehand, as do its trends. It had no case like this one, so this counts as unchecked.", "On 14 measured vertical detachment energies (two thirds of them of metal halides' closed-shell anions), ωB97M-V is off by a mean of 0.13 eV (2.7%), but that is too few to judge. It gave no value for 1 more. Its mean signed error is -2.0%, and its largest is 0.22 eV. Its differences between related molecules are 17% off, and 5 of the 5 that are clearly not zero have the right sign. The other methods' mean errors are PBE0-D3(BJ) 11.1% on 14, r²SCAN-D4 15.0% on 14, B2GP-PLYP-D3(BJ) 5.4% on 14, CCSD(T) 1.2% on 14.", "On 16 measured thresholds of dissociative ionisation (of halomethanes, three hydrides and three carbonyls), ωB97M-V is off by a mean of 0.25 eV (2.1%), which passes the limit of 3% that was set beforehand, as do its trends. It had no case like this one, so this counts as unchecked.", "Vertical affinities and the other thresholds have no check of their own."], "check_of_the_search": "120 of these molecules, of up to 25 atoms, were drawn at random and calculated again from other starts, with twice the search. Of 63 main-group ones, 59 kept their ionisation energies and adiabatic affinity within 0.05 eV (about 0.5% of an ionisation energy), and in 1 a value changed by over 0.2 eV or only one search found the ion. Of 57 with a transition metal, 54 kept their ionisation energies and adiabatic affinity within 0.05 eV (about 0.5% of an ionisation energy), and in none a value changed by over 0.2 eV or only one search found the ion.", "check_in_a_second_code": "Psi4 1.11 repeated ωB97M-V's single points for 56 small molecules drawn at random, from its own first guess and with no search for the electronic state. Of 99 adiabatic ionisation energies and affinities, 88 agree within 0.02 eV (about 0.2% of an ionisation energy, or 1% of an affinity), and 9 differ by over 0.1 eV. In 8 of those Psi4's total energies are the higher, as they would be if it stopped in a higher state. The median difference is 0.3 meV. ", "doubts": ["For 53 smaller compounds of Ti(IV), ωB97M-V's adiabatic affinities were a median 0.24 eV (14%) above CCSD(T)'s, its covalent bond energies 0.31 eV (8%) below, and its thresholds of attachment 0.37 eV (15%) below. The double hybrid's medians were within about 0.1 eV.", "Some of these results are doubtful; see the notes after them."], "ionisation": {"vertical_ionisation_energy": {"eV": {"ωB97M-V": 11.48, "PBE0-D3(BJ)": 11.09, "r²SCAN-D4": 10.73, "B2GP-PLYP-D3(BJ)": 11.35}, "agreement": "They agree on its sign, and span 0.75 eV (7% of ωB97M-V's).", "of_which_eV": {"spin–orbit": -0.02}}, "adiabatic_ionisation_energy": {"the_ion_is": "rearranged", "eV": {"ωB97M-V": 10.69, "PBE0-D3(BJ)": 10.57, "r²SCAN-D4": 10.45, "B2GP-PLYP-D3(BJ)": 10.7}, "agreement": "They agree on its sign, and span 0.25 eV (2% of ωB97M-V's).", "of_which_eV": {"zero-point": 0.0, "spin–orbit": 0.0}}, "the_ion's_relaxation_from_the_neutral's_structure_in_ωB97M-V_eV": -0.81, "the_orbital_that_is_emptied_in_ωB97M-V": {"percent_on": {"Cl 3p": 100}, "rms_radius_Å": 2.3, "without_that_electron_it_is_a": "doublet"}, "notes": ["TiCl3(OCH2CF3)⁺ has 1 new Ti–F contact at a bonding distance (2.18 Å).", "A spectrum is unlikely to show the adiabatic value, since that form is so unlike the neutral, and a barrier may lie between them.", "In the search's def2-SVP, the lowest form with the neutral's bonds is a doublet 0.2 eV higher, which may not be a minimum."]}, "attachment": {"vertical_electron_affinity": {"eV": {"ωB97M-V": 1.99, "PBE0-D3(BJ)": 1.79, "r²SCAN-D4": 1.39, "B2GP-PLYP-D3(BJ)": 1.61}, "agreement": "They agree on its sign, and span 0.60 eV (30% of ωB97M-V's).", "of_which_eV": {"spin–orbit": 0.0}}, "adiabatic_electron_affinity": {"eV": {"ωB97M-V": 2.84, "PBE0-D3(BJ)": 2.58, "r²SCAN-D4": 2.21, "B2GP-PLYP-D3(BJ)": 2.42}, "agreement": "They agree on its sign, and span 0.63 eV (22% of ωB97M-V's).", "of_which_eV": {"zero-point": 0.05, "spin–orbit": 0.0}}, "anion's_vertical_detachment_energy": {"eV": {"ωB97M-V": 3.47, "PBE0-D3(BJ)": 3.19, "r²SCAN-D4": 2.7, "B2GP-PLYP-D3(BJ)": 2.99}, "agreement": "They agree on its sign, and span 0.77 eV (22% of ωB97M-V's).", "of_which_eV": {"spin–orbit": 0.0}}, "the_ion's_relaxation_from_the_neutral's_structure_in_ωB97M-V_eV": -0.8, "the_extra_electron's_orbital_in_the_relaxed_anion_in_ωB97M-V": {"percent_on": {"Ti 3d": 74, "Cl 3p": 15, "beyond the free atoms' filled and partly filled shells": 9}, "rms_radius_Å": 1.3, "without_that_electron_it_is_a": "singlet"}}, "breaking": {"a_threshold_is": "The least energy that an electron has to bring, for two parts at rest in their lowest forms. An ion can appear later than that, since no barrier or rate of breaking is calculated, and attachment happens only at the molecule's resonances, which aren't calculated either. A negative threshold means that the step gives out energy. To break a bond into neutrals or an ion pair, an electron usually has to excite the molecule first, which can take several eV more than the energy given. Only the breaks that are listed were calculated, and another, such as one within a ligand or the loss of H2 or HX, may need less.", "breaks": [{"parts": [{"species": "TiCl2(OCH2CF3)", "name": "dichloro(2,2,2-trifluoroethoxo)titanium", "spins": {"TiCl2(OCH2CF3)": "doublet"}, "notes": ["Its ions weren't calculated here."]}, {"species": "Cl", "name": "chlorine atom", "spins": {"Cl": "doublet", "Cl⁺": "triplet", "Cl⁻": "singlet"}, "in_ωB97M-V_eV": {"adiabatic ionisation energy": 12.99, "adiabatic electron affinity": 3.59}}], "thresholds": [{"bond dissociation energy at 0 K": "TiCl3(OCH2CF3) → TiCl2(OCH2CF3) + Cl", "eV": {"ωB97M-V": 3.73, "PBE0-D3(BJ)": 3.89, "r²SCAN-D4": 4.25, "B2GP-PLYP-D3(BJ)": 4.08}, "agreement": "They agree on its sign, and span 0.52 eV (14% of ωB97M-V's).", "of_which_eV": {"zero-point": -0.06, "spin–orbit": -0.04}}, {"dissociative ionisation": "e⁻ + TiCl3(OCH2CF3) → TiCl2(OCH2CF3) + Cl⁺ + 2 e⁻", "eV": {"ωB97M-V": 16.72, "PBE0-D3(BJ)": 16.86, "r²SCAN-D4": 17.27, "B2GP-PLYP-D3(BJ)": 16.97}, "agreement": "They agree on its sign, and span 0.55 eV (3% of ωB97M-V's).", "of_which_eV": {"zero-point": -0.06, "spin–orbit": -0.01}, "dissociation_energy_of_TiCl3(OCH2CF3)⁺_into_these_in_ωB97M-V_eV": 6.03}, {"dissociative attachment": "e⁻ + TiCl3(OCH2CF3) → TiCl2(OCH2CF3) + Cl⁻", "eV": {"ωB97M-V": 0.15, "PBE0-D3(BJ)": 0.37, "r²SCAN-D4": 0.67, "B2GP-PLYP-D3(BJ)": 0.57}, "agreement": "They agree on its sign, and span 0.52 eV (347% of ωB97M-V's).", "of_which_eV": {"zero-point": -0.06, "spin–orbit": 0.0}, "dissociation_energy_of_TiCl3(OCH2CF3)⁻_into_these_in_ωB97M-V_eV": 2.99}]}, {"parts": [{"species": "TiCl3", "name": "titanium trichloride", "spins": {"TiCl3": "doublet", "TiCl3⁺": "singlet", "TiCl3⁻": "triplet"}, "in_ωB97M-V_eV": {"adiabatic ionisation energy": 9.18, "adiabatic electron affinity": 2.18}}, {"species": "OCH2CF3", "name": "2,2,2-trifluoroethoxyl radical", "spins": {"OCH2CF3": "doublet", "OCH2CF3⁺": "singlet", "OCH2CF3⁻": "singlet"}, "in_ωB97M-V_eV": {"adiabatic ionisation energy, to OCH2CF3⁺ (rearranged)": 7.79, "adiabatic electron affinity": 2.45}, "notes": ["OCH2CF3⁺ has 1 stretched or broken C–C bond (2.43 Å) and 1 new O–C contact at a bonding distance (1.54 Å).", "In the search's def2-SVP, the lowest form with the neutral's bonds is a triplet 3.2 eV higher, which may not be a minimum."]}], "thresholds": [{"bond dissociation energy at 0 K": "TiCl3(OCH2CF3) → TiCl3 + OCH2CF3", "eV": {"ωB97M-V": 3.78, "PBE0-D3(BJ)": 3.84, "r²SCAN-D4": 4.13, "B2GP-PLYP-D3(BJ)": 4.24}, "agreement": "They agree on its sign, and span 0.46 eV (12% of ωB97M-V's).", "of_which_eV": {"zero-point": -0.14, "spin–orbit": 0.0}}, {"dissociative ionisation": "e⁻ + TiCl3(OCH2CF3) → TiCl3⁺ + OCH2CF3 + 2 e⁻", "eV": {"ωB97M-V": 12.96, "PBE0-D3(BJ)": 12.82, "r²SCAN-D4": 12.8, "B2GP-PLYP-D3(BJ)": 13.0}, "agreement": "They agree on its sign, and span 0.20 eV (2% of ωB97M-V's).", "of_which_eV": {"zero-point": -0.12, "spin–orbit": 0.0}, "dissociation_energy_of_TiCl3(OCH2CF3)⁺_into_these_in_ωB97M-V_eV": 2.27}, {"dissociative ionisation": "e⁻ + TiCl3(OCH2CF3) → TiCl3 + OCH2CF3⁺ (rearranged) + 2 e⁻", "eV": {"ωB97M-V": 11.57, "PBE0-D3(BJ)": 11.79, "r²SCAN-D4": 12.07, "B2GP-PLYP-D3(BJ)": 12.04}, "agreement": "They agree on its sign, and span 0.50 eV (4% of ωB97M-V's).", "of_which_eV": {"zero-point": -0.07, "spin–orbit": 0.0}, "dissociation_energy_of_TiCl3(OCH2CF3)⁺_into_these_in_ωB97M-V_eV": 0.88}, {"dissociative attachment": "e⁻ + TiCl3(OCH2CF3) → TiCl3⁻ + OCH2CF3", "eV": {"ωB97M-V": 1.6, "PBE0-D3(BJ)": 1.8, "r²SCAN-D4": 2.29, "B2GP-PLYP-D3(BJ)": 2.24}, "agreement": "They agree on its sign, and span 0.69 eV (43% of ωB97M-V's).", "of_which_eV": {"zero-point": -0.17, "spin–orbit": 0.0}, "dissociation_energy_of_TiCl3(OCH2CF3)⁻_into_these_in_ωB97M-V_eV": 4.44}, {"dissociative attachment": "e⁻ + TiCl3(OCH2CF3) → TiCl3 + OCH2CF3⁻", "eV": {"ωB97M-V": 1.33, "PBE0-D3(BJ)": 1.51, "r²SCAN-D4": 1.76, "B2GP-PLYP-D3(BJ)": 1.75}, "agreement": "They agree on its sign, and span 0.43 eV (32% of ωB97M-V's).", "of_which_eV": {"zero-point": -0.16, "spin–orbit": 0.0}, "dissociation_energy_of_TiCl3(OCH2CF3)⁻_into_these_in_ωB97M-V_eV": 4.17}, {"ion pair": "e⁻ + TiCl3(OCH2CF3) → TiCl3⁻ + OCH2CF3⁺ (rearranged) + e⁻", "eV": {"ωB97M-V": 9.39, "PBE0-D3(BJ)": 9.76, "r²SCAN-D4": 10.24, "B2GP-PLYP-D3(BJ)": 10.04}, "agreement": "They agree on its sign, and span 0.85 eV (9% of ωB97M-V's).", "of_which_eV": {"zero-point": -0.1, "spin–orbit": 0.0}}]}], "notes": ["Some or all of the channels that give an ion of TiCl2(OCH2CF3) are missing here, and they may need much less than those given."]}, "structures": [{"species": "TiCl3(OCH2CF3)", "spin": "singlet", "in_ωB97X-D3(BJ)": {"parts": [{"part": "Ti", "count": 1, "Hirshfeld_charge_e": 0.49}, {"part": "Cl", "count": 3, "distances_Å": {"Ti–Cl": 2.169}, "Hirshfeld_charge_e": -0.13}, {"part": "OCH2CF3", "count": 1, "distances_Å": {"Ti–O": 1.737}, "Hirshfeld_charge_e": -0.08}], "angles_degrees": {"Cl–Ti–Cl": [110], "Cl–Ti–O": [108, 109]}, "zero_point_energy_eV": 1.43, "atoms_Å": "Ti 0.000 0.000 0.000; Cl 1.370 -1.443 -0.864; Cl -1.930 -0.933 0.387; Cl 0.835 0.791 1.847; F 0.831 0.887 -3.681; C 1.124 1.987 -2.976; F 2.273 1.764 -2.325; F 1.319 2.997 -3.839; C 0.000 2.353 -2.016; O -0.214 1.320 -1.108; H -0.907 2.529 -2.599; H 0.285 3.266 -1.486"}}, {"species": "TiCl3(OCH2CF3)⁺", "spin": "doublet", "⟨S²⟩_in_ωB97M-V": 0.76, "starts_relaxed": {"by the learned potential": 24, "by DFT": 3}, "in_ωB97X-D3(BJ)": {"parts": [{"part": "Ti", "count": 1, "Hirshfeld_charge_e": 0.55, "Hirshfeld_spin": 0.0}, {"part": "Cl", "count": 1, "distances_Å": {"Ti–Cl": 2.301}, "Hirshfeld_charge_e": 0.11, "Hirshfeld_spin": 0.52}, {"part": "Cl", "count": 1, "distances_Å": {"Ti–Cl": 2.123}, "Hirshfeld_charge_e": -0.01, "Hirshfeld_spin": 0.0}, {"part": "Cl", "count": 1, "distances_Å": {"Ti–Cl": 2.265}, "Hirshfeld_charge_e": 0.12, "Hirshfeld_spin": 0.48}, {"part": "OCH2CF3", "count": 1, "distances_Å": {"Ti–O": 1.74}, "Hirshfeld_charge_e": 0.24, "Hirshfeld_spin": 0.0}], "angles_degrees": {"Cl–Ti–Cl": [69, 108, 123], "Cl–Ti–O": [108, 113, 123]}, "zero_point_energy_eV": 1.428, "atoms_Å": "Ti 0.000 0.000 0.000; Cl 2.291 -0.075 0.204; Cl -1.243 -1.665 0.433; Cl 0.674 0.904 1.964; F 0.312 -0.595 -2.076; C -0.109 0.435 -2.999; F 0.976 1.139 -3.230; F -0.505 -0.179 -4.078; C -1.207 1.205 -2.266; O -0.827 1.237 -0.902; H -2.160 0.686 -2.382; H -1.269 2.222 -2.657"}}, {"species": "TiCl3(OCH2CF3)⁻", "spin": "doublet", "⟨S²⟩_in_ωB97M-V": 0.75, "starts_relaxed": {"by the learned potential": 24, "by DFT": 3}, "in_ωB97X-D3(BJ)": {"parts": [{"part": "Ti", "count": 1, "Hirshfeld_charge_e": 0.34, "Hirshfeld_spin": 0.9}, {"part": "Cl", "count": 2, "distances_Å": {"Ti–Cl": 2.31}, "Hirshfeld_charge_e": -0.34, "Hirshfeld_spin": 0.04}, {"part": "Cl", "count": 1, "distances_Å": {"Ti–Cl": 2.294}, "Hirshfeld_charge_e": -0.32, "Hirshfeld_spin": 0.02}, {"part": "OCH2CF3", "count": 1, "distances_Å": {"Ti–O": 1.85}, "Hirshfeld_charge_e": -0.35, "Hirshfeld_spin": 0.01}], "angles_degrees": {"Cl–Ti–Cl": [109, 111], "Cl–Ti–O": [102, 120]}, "zero_point_energy_eV": 1.382, "atoms_Å": "Ti 0.000 0.000 0.000; Cl 1.197 -1.589 1.173; Cl -1.853 -0.920 -0.990; Cl -0.580 1.723 1.424; F 2.710 2.773 -2.504; C 3.328 1.832 -1.767; F 3.673 0.838 -2.605; F 4.484 2.383 -1.316; C 2.487 1.351 -0.597; O 1.312 0.779 -1.046; H 2.305 2.227 0.041; H 3.106 0.639 -0.035"}}], "notes_on_the_results": {"doubts": ["ωB97M-V lies 0.36 eV outside the other functionals' range for e⁻ + TiCl3(OCH2CF3) → TiCl3⁻ + OCH2CF3⁺ (rearranged) + e⁻, so the main value is unsure. In smaller compounds of transition metals where it did so, CCSD(T) usually lay towards the others."]}, "run_times": ["ωB97X-D3(BJ) relaxations of a neutral species, with its vibrations, and its single points in four functionals and with spin–orbit coupling, and its ions at that structure, its Hartree–Fock orbitals and its dipole in small fields, in PySCF (12 atoms): 3,795 s on 8 vCPUs (AMD EPYC).", "search over the ions' shapes, conformers and spins, with the learned potential OrbMol-v2, 3 runs (4 to 12 atoms): 21 to 55 s each on 4 vCPUs (AMD EPYC).", "ωB97X-D3(BJ) relaxations of a cation, with its vibrations, and its single points in four functionals and with spin–orbit coupling, in PySCF (12 atoms): 2,433 s on 8 vCPUs (AMD EPYC).", "ωB97X-D3(BJ) relaxations of an anion, with its vibrations, and its single points in four functionals and with spin–orbit coupling, in PySCF (12 atoms): 4,720 s on 8 vCPUs (AMD EPYC).", "ωB97X-D3(BJ) relaxations of a cation, with a single point in ωB97M-V, in PySCF (12 atoms): 283 s on 8 vCPUs (AMD EPYC).", "search over shapes, conformers and spins, with the learned potential OrbMol-v2 (11 atoms): 23 s on 4 vCPUs (Intel Xeon).", "ωB97X-D3(BJ) relaxations of a neutral species, with its vibrations, and its single points in four functionals and with spin–orbit coupling, in PySCF (11 atoms): 1,716 s on 8 vCPUs (AMD EPYC).", "ωB97X-D3(BJ) relaxations of a neutral species, with its vibrations, and its single points in four functionals and with spin–orbit coupling, and its ions at that structure, its Hartree–Fock orbitals and its dipole in small fields, in PySCF, 3 runs (1 to 8 atoms): 20 to 949 s each on 4 vCPUs (AMD EPYC).", "ωB97X-D3(BJ) relaxations of a cation, with its vibrations, and its single points in four functionals and with spin–orbit coupling, in PySCF, 3 runs (1 to 8 atoms): 14 to 847 s each on 4 vCPUs (AMD EPYC).", "ωB97X-D3(BJ) relaxations of an anion, with its vibrations, and its single points in four functionals and with spin–orbit coupling, in PySCF, 3 runs (1 to 8 atoms): 13 to 838 s each on 4 vCPUs (AMD EPYC)."]}